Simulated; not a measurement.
{"formula": "Pa2BeB10", "space_group": "Pbam", "property": "orbital make-up of the electronic states", "method": {"name": "r²SCAN, with Löwdin's projections of the states", "program": "our DFT code", "known_error": "In our tests on 61 crystals, our DFT code and VASP agreed within 0.05 eV on a centre and 1 point on a share nine times in ten, but another choice of orbitals often changes a share by 10 to 60% of itself, and typically moves a centre by 0.1 eV, or by 0.3 for an early metal's d and 0.7 for a metal's p."}, "notes": ["Our DFT code projects the states on free atoms' orbitals, made orthogonal by Löwdin's method, and our own script averages over energy, so counts and shares are approximate.", "A shell's centre is the mean energy of the middle 80% of its filled states, over all its element's atoms, and its marks are the means around their 10% and 90% points. Its count includes its share of the bonds, so a formally empty shell has one too.", "Energies are from the Fermi level, and states are counted down to −12 eV, or −17 for Pa 6d and B 2p. A shell may have gaps between its marks, so its centre is a mean and needn't be a level. Weight in a distant band can pull a mark far out, and the centre too.", "In reality the 5f states of Pa are much changed by spin–orbit coupling and by correlation, which are left out, so their figures are only a rough guide.", "Densities of states are of both spins, and are converged to about 5%, except beside narrow peaks and in dips. Those at the Fermi level are averaged over about 0.1 eV, so beside a steep edge they take in its tail.", "The rest of the states lies in shells that aren't named, such as most elements' outer s, or in no orbital, as between the atoms. Most metals' empty p shells aren't projected on, so their neighbours' counts and shares take in part of that weight.", "The d shell of Pa is wide enough to take in part of the neighbours' states, so its weight in the filled states and at the Fermi level can be too high.", "The remaining notes are on the crystal's structure and ground state.", "Few compounds of Pa have been made, so a missing competing phase is likelier than usual.", "DFT can miss strong correlation in the 5f bands of protactinium, so the real states at the Fermi level may be quite different."], "values": {"filled_shells": {"Pa 6d": {"electrons_per_atom": 2.3, "centre_eV": -5.14, "lower_mark_eV": -10.7, "upper_mark_eV": -1.1}, "Pa 5f": {"electrons_per_atom": 1.8, "centre_eV": -1.55, "lower_mark_eV": -5.2, "upper_mark_eV": -0.1}, "B 2p": {"electrons_per_atom": 2.4, "centre_eV": -5.63, "lower_mark_eV": -11.5, "upper_mark_eV": -2.2}}, "states_at_the_fermi_level_per_eV_per_atom": 0.47, "mean_states_per_eV_per_atom_in_ranges_from_the_fermi_level": {"−1.5 to 0 eV": 0.22, "−0.3 to 0 eV": 0.32, "0 to 0.3 eV": 0.48, "0 to 1.5 eV": 1.02}, "shares_at_the_fermi_level_percent": {"Pa 5f": 71, "B 2p": 15, "Pa 6d": 10, "the rest": 4}, "states_at_the_fermi_level_per_eV_per_atom_of_its_element": {"Pa 6d": 0.32, "Pa 5f": 2.2, "B 2p": 0.091}}, "structure": {"cell": {"a": 5.486, "b": 10.871, "c": 4.094}, "sites": [["Pa", "4g", 0.1972, 0.3654, 0], ["Be", "2b", 0, 0, 0.5], ["B", "4h", 0.0241, 0.1852, 0.5], ["B", "4h", 0.1303, 0.5368, 0.5], ["B", "4h", 0.1602, 0.6971, 0.5], ["B", "8i", 0.1966, 0.111, 0.1982]], "relaxed_in": "r²SCAN", "starting_structure": "a calculated one from the Alexandria database"}, "ground_state": {"method": "r²SCAN", "program": "our DFT code", "energy_above_hull_meV_per_atom": 0, "magnetic_order": "none"}, "notes_on_the_results": {"notes": ["Within 1.5 eV of the Fermi level the density of states, per eV and atom and averaged over about 0.1 eV, is highest (2.03) at +1.25 eV. Within 1.5 eV of the Fermi level it is lowest (0.16) at −1.30 eV."]}, "run_times": {"this_property": ["Our DFT code, r²SCAN single point with density of states (26 atoms, 252 k-points, 1,152-point k-mesh for the density of states): 65 s on 16 vCPUs (Intel Xeon)."]}}